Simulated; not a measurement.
{"formula": "CaY2H8", "space_group": "Immm", "property": "effective masses", "method": {"name": "r²SCAN without spin–orbit coupling or phonons, as the bare bands' conductivity masses, averaged over each edge's carriers at 300 K", "program": "The DFT code and BoltzTraP2 26.3.1", "known_error": "In our tests against HSE06 with spin–orbit coupling, r²SCAN's mean masses were 8% off for the electrons of 12 semiconductors and 13% off for the holes of nine, which were mostly too light."}, "notes": ["A carrier's mass is the harmonic mean over directions.", "The distance to the next band is the least at one k-point, among the states within 0.1 eV of the edge.", "Coordinates of k are in the reciprocal axes of the conventional cell."], "structure": {"cell": {"a": 3.682, "b": 5.21, "c": 11.048}, "sites": [["Ca", "2a", 0, 0, 0], ["Y", "4i", 0, 0, 0.3229], ["H", "4h", 0, 0.2177, 0.5], ["H", "4j", 0.5, 0, 0.1774], ["H", "8l", 0, 0.2739, 0.1563]], "relaxed_in": "r²SCAN", "starting_structure": "a calculated one from the Alexandria database"}, "values": {"electron_mass_mₑ": 0.81, "electron_masses_by_direction_mₑ": {"along a": 0.59, "along c": 0.75, "along b": 1.5}, "electron_density_of_states_mass_mₑ": 1.3, "effective_density_of_conduction_states_at_300_K_per_cm3": 3.9e+19, "conduction_bottom_at": "near k = (0.4, 0, 1)", "distance_to_the_next_conduction_band_eV": 1.98, "hole_mass_mₑ": 0.22, "hole_masses_by_direction_mₑ": {"along a": 0.14, "along b": 0.2, "along c": 0.66}, "hole_density_of_states_mass_mₑ": 0.41, "effective_density_of_valence_states_at_300_K_per_cm3": 6.5e+18, "valence_top_at": "near k = (0, 0.3, 1)", "distance_to_the_next_valence_band_eV": 1.75}, "ground_state": {"method": "r²SCAN", "program": "dft", "energy_above_hull_meV_per_atom": 20, "magnetic_order": "none"}, "notes_on_the_results": {"notes": ["The remaining notes are on the crystal's structure and ground state.", "At its size, the gap in r²SCAN is typically 20 to 40% too narrow, by our tests, and can be under half the real one."]}, "run_times": {"this_property": ["r²SCAN single point with band energies, 3 runs (11 atoms, 72 k-points): from 5 s (bands at 1 k-point) to 9 s (bands at 93 k-points) on 4 vCPUs (Intel Xeon), summing to 22 s.", "r²SCAN single point with band energies, 4 runs (11 atoms, 72 k-points): from 4 s (bands at 281 k-points) to 7 s (bands at 320 k-points) on 16 vCPUs (Intel Xeon), summing to 19 s.", "BoltzTraP2, band interpolation and Boltzmann transport (11 atoms, 2 bands, 639 irreducible k-points): 36 s on 4 vCPUs (AMD EPYC).", "Together these used 8.9 vCPU-minutes."]}}